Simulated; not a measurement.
{"formula": "Ce2MnN3", "space_group": "Immm", "property": "magnetic moments under pressure", "method": {"name": "r²SCAN, from cells of slightly less and more volume with the shape and atoms relaxed, at 0 K", "program": "dft", "known_error": "In our tests of r²SCAN on three strongly magnetic metals, the net moment's fall with pressure was within 12% of the measured one in two of them, but three times too small in YFe₂, and in 29 crystals whose d ln m/d ln V was 1 or more, another meta-GGA found no magnetic order in half, and typically differed by a factor of two in the rest."}, "notes": ["The remaining notes are on the crystal's structure and ground state.", "r²SCAN leaves the 4f electron of trivalent Ce at the Fermi level, which can make an insulator a metal. A partly filled 4f shell has several states in r²SCAN, and a calculation can end in one that is up to 0.1 eV per atom above the lowest.", "r²SCAN can give a metal moments that are too large, or that the real one lacks, and can choose the wrong order."], "values": {"log_moment_slope_with_log_volume": 1.47, "hydrostatic_bulk_modulus_GPa": 156}, "structure": {"cell": {"a": 3.492, "b": 3.786, "c": 12.468}, "sites": [["Ce", "4i", 0, 0, 0.353], ["Mn", "2a", 0, 0, 0], ["N", "2d", 0.5, 0, 0.5], ["N", "4i", 0, 0, 0.1628]], "relaxed_in": "r²SCAN", "starting_structure": "a measured one from the Crystallography Open Database"}, "ground_state": {"method": "r²SCAN", "program": "dft", "energy_above_hull_meV_per_atom": 0, "magnetic_order": "antiferromagnetic"}, "notes_on_the_results": {"notes": ["With 2% less and more volume (steps of 0.02 in ln V), and the shape and atoms relaxed, in the same magnetic order, the pressure changes by +3.20 and −3.05 GPa, which is a bulk modulus of 156 GPa. Each 1% of volume changes a by 0.47%, b by 0.28% and c by 0.25%.", "The integral of the spin density's size, which is 0.72 μB per atom, changes by −3.20% when squeezed and by +2.69% when stretched, so d ln m/d ln V is 1.47."]}, "run_times": {"this_property": ["r²SCAN relaxation in a fixed cell, 7 runs (12 atoms, 560 k-points, spin-polarised): from 1.7 min (3 steps) to 3.3 min (6 steps) on 16 vCPUs (AMD EPYC), summing to 17 min."]}}